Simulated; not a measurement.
{"formula": "MnSb4O12", "space_group": "P1", "property": "spontaneous polarisation and its reversal", "method": {"name": "r²SCAN+U (U = 1.7 eV on Mn), with a search for a non-polar structure from which the Berry phase could be followed, at 0 K", "program": "The DFT code, with our own scripts for that search", "known_error": "In our tests on eight crystals a second program repeated the reference's energy within about 4 meV per atom, but those references all had sound paths to their crystals, and lay less than 200 meV per atom above them."}, "notes": ["The reference was relaxed with its symmetry held, and is given with its own axes, origin and order of sites.", "The search went on to far references, which take a large shear, or a shift of over 1.2 Å for some atom or 0.56 Å as a root mean square.", "Of four far references that were found, DFT was given only the two that a learned potential, PET-OMat, chose after relaxing each itself. No value here is the potential's.", "References were sought only in the cell of the crystal's magnetic order. An antipolar order that needs a larger cell wasn't tried, and could lie far lower, even below the crystal.", "The values leave out spin–orbit coupling.", "The remaining notes are on the crystal's structure and ground state.", "In our tests on oxides, the gap in r²SCAN with a U missed measured ones by 0.5 eV on average, and was about as often too wide as too narrow.", "r²SCAN+U can choose the wrong magnetic order, or give one to a crystal that really has none."], "caution": "Some of these results are doubtful; see the notes after them.", "structure": {"cell": {"a": 4.995, "b": 5.426, "c": 7.442, "alpha": 95.66, "beta": 90.75, "gamma": 90.9}, "sites": [["Mn", "1a", -0.0003, 0.0006, 0.0001], ["Sb", "1a", 0.0006, 0.3882, 0.3203], ["Sb", "1a", 0.4939, 0.8562, 0.7846], ["Sb", "1a", 0.5072, 0.8647, 0.3096], ["Sb", "1a", 0.9879, 0.3901, 0.789], ["O", "1a", 0.1522, 0.379, 0.562], ["O", "1a", 0.1692, 0.7032, 0.8907], ["O", "1a", 0.1744, 0.05, 0.2238], ["O", "1a", 0.285, 0.1589, 0.8849], ["O", "1a", 0.3128, 0.5575, 0.2323], ["O", "1a", 0.3544, 0.8856, 0.5512], ["O", "1a", 0.6519, 0.5333, 0.7379], ["O", "1a", 0.661, 0.8595, 0.0447], ["O", "1a", 0.6871, 0.185, 0.3682], ["O", "1a", 0.8226, 0.6941, 0.3755], ["O", "1a", 0.8353, 0.0385, 0.7666], ["O", "1a", 0.8841, 0.3243, 0.047]], "relaxed_in": "r²SCAN+U (U = 1.7 eV on Mn)", "starting_structure": "a calculated one from the Materials Project"}, "values": {"spontaneous_polarisation_μC_per_cm2": null, "switching_barrier_upper_bound_meV_per_atom": null, "polar_well_depth_upper_bound_meV_per_atom": null, "ideal_switching_field_upper_bound_MV_per_cm": null, "reference_energy_above_the_crystal_meV_per_atom": 259, "reference_structure": {"space_group": "P-1", "cell": {"a": 5.194, "b": 5.383, "c": 7.934, "alpha": 90.24, "beta": 90.41, "gamma": 91.23}, "sites": [["Mn", "1a", 0, 0, 0], ["Sb", "2i", 0.0149, 0.4479, 0.2385], ["Sb", "2i", 0.4799, 0.07, 0.7322], ["O", "1c", 0, 0.5, 0], ["O", "1f", 0.5, 0, 0.5], ["O", "2i", 0.0526, 0.686, 0.5489], ["O", "2i", 0.1601, 0.2366, 0.7598], ["O", "2i", 0.2307, 0.1217, 0.1717], ["O", "2i", 0.2669, 0.8256, 0.8642], ["O", "2i", 0.354, 0.6116, 0.2504]]}}, "ground_state": {"method": "r²SCAN+U", "program": "dft", "energy_above_hull_meV_per_atom": 50, "magnetic_order": "antiferromagnetic"}, "notes_on_the_results": {"notes": ["No polarisation or barrier is given. The reference is a non-polar structure halfway to the reversed crystal, but its moments aren't the crystal's. Each atom is taken straight to a nearby place of its kind in the reversed copy, so routes on which a group turns far, and most on which layers slide, aren't tried.", "With no path to it, a reference this high says little of how firmly the crystal is polar, and no depth is given for the polar well.", "A far one, in space group P-1, lies 120 meV per atom above the crystal. It gives no polarisation, since its moments aren't the crystal's."]}, "run_times": {"this_property": ["r²SCAN+U relaxation, 9 runs (34 atoms, spin-polarised): from 23 s (3×3×3 k-mesh, 2 steps) to 4.1 min (96 k-points, 15 steps) on 16 vCPUs (Intel Xeon), summing to 17 min.", "r²SCAN+U single point, 3 runs (34 atoms, spin-polarised): from 42 s (96 k-points) to 72 s (100 k-points) on 16 vCPUs (Intel Xeon), summing to 2.7 min.", "r²SCAN+U single point with band energies, 4 runs (34 atoms, spin-polarised): from 53 s (96 k-points, bands at 29 k-points) to 2.2 min (100 k-points, bands at 149 k-points) on 16 vCPUs (Intel Xeon), summing to 6.4 min.", "The learned potential PET-OMat, screening of polarisation-switching paths (34 atoms, 4 paths): 44 s on 4 vCPUs (AMD EPYC).", "Together these used 6.9 vCPU-hours."]}}